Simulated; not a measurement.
{"formula": "Ca2FeTaO6", "space_group": "P2_1/c", "property": "refractive index and optical absorption", "method": {"name": "r²SCAN+U by independent particles, moved to HSE06's gap, without excitons, local fields, phonons or spin–orbit coupling", "program": "dft", "known_error": "We have no test on magnets, and in our tests on 54 other crystals with direct gaps over 1.2 eV, it missed the refractive index measured below the gap by 3% on average."}, "notes": ["In a magnet one shift for all transitions is crude, and those within an ion's own shell, which colour many such crystals, are missing.", "The onsets share the error of HSE06's gap. In our tests on 44 magnetic insulators of 3d metals, HSE06 missed the measured gap, mostly an edge of absorption, by 0.7 eV on average, and was usually too wide.", "The remaining notes are on the crystal's structure and ground state.", "In our tests on oxides, the gap in r²SCAN with a U missed measured ones by 0.5 eV on average, and was about as often too wide as too narrow.", "r²SCAN+U can choose the wrong magnetic order, or give one to a crystal that really has none."], "caution": "The crystal's structure or ground state is in some doubt; see the notes after the results.", "structure": {"cell": {"a": 5.428, "b": 5.566, "c": 9.441, "beta": 124.91}, "sites": [["Ca", "4e", 0.2371, 0.0486, 0.7486], ["Fe", "2a", 0, 0, 0], ["Ta", "2d", 0.5, 0, 0.5], ["O", "4e", 0.1612, 0.2026, 0.4546], ["O", "4e", 0.2511, 0.7089, 0.4518], ["O", "4e", 0.3417, 0.0272, 0.2523]], "relaxed_in": "r²SCAN+U (U = 2.5 eV on Fe)", "starting_structure": "a guess, made by putting other elements into another crystal's structure, and relaxing or resizing it with learned potentials"}, "values": {"refractive_index_at_long_wavelengths": 2.1, "electronic_permittivity": 4.41, "refractive_index_at_589_nm": 2.17, "refractive_index_at_589_nm_by_polarisation": {"at 5° from c": 2.16, "nearly perpendicular to the bc plane": 2.17, "along b": 2.17}, "birefringence_at_long_wavelengths": 0.011, "birefringence_at_589_nm": 0.013, "abbe_number": 22, "onset_of_direct_absorption_at_1_per_μm_eV": 3.86, "onset_above_band_gap_eV": 0.17, "onset_of_direct_absorption_at_10_per_μm_eV": 4.19, "direct_absorption_at_589_nm_per_μm": 0, "efficiency_of_an_ideal_solar_cell_0.5_μm_thick_by_direct_absorption_percent": 0.2}, "ground_state": {"method": "r²SCAN+U", "program": "dft", "energy_above_hull_meV_per_atom": 0, "magnetic_order": "antiferromagnetic"}, "notes_on_the_results": {"notes": ["Every transition is moved up by 1.00 eV, which makes the least direct gap 3.73 eV, as in HSE06. The band gap in HSE06 is 3.69 eV, and without phonons nothing is absorbed between the two.", "The transition across r²SCAN+U's least direct gap is weak: its Kane energy 2|p|²/m is 0.05 eV, as a mean over polarisations. That is summed over the 2 transitions within about 0.03 eV of the lowest. The first transition at that point whose mean Kane energy is 1 eV or more lies 1.17 eV higher.", "Some polarisation reaches 1 per μm at 3.84 eV, and at 3.95 eV all of them do, a spread of 0.11 eV. The first polarisation lies along b and the last at 21° from a, 90° apart.", "Up to 11 eV, the mean ε₂, smoothed, has peaks of 5.5 at 5.0 eV, 3.4 at 5.6 eV, 6.2 at 7.1 eV and 4.3 at 9.8 eV.", "The remaining notes are on the crystal's structure and ground state.", "Learned potentials relaxed some other structures of this formula and put them higher, and DFT didn't calculate them, so one may still be lower."]}, "run_times": {"this_property": ["HSE06 single point with band energies (40 atoms, 16 k-points, bands at 3 k-points, spin-polarised): 2.0 min on 16 vCPUs (AMD EPYC).", "r²SCAN+U single point with independent-particle optics, 2 runs (40 atoms, 96 k-points, spin-polarised): 80 s (1 k-point for the optics, 139 empty bands) and 86 min (187 empty bands) on 16 vCPUs (AMD EPYC).", "Together these used 24 vCPU-hours."]}}